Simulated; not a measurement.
{"formula": "Fe2GaSi", "space_group": "Pm-3m", "property": "a calculation that gave no result", "of": {"calculation": "the spins' linear response", "settings": {"transition": "Curie", "functional": "r2SCAN"}}, "method": {"name": "the spins' linear response, for the crystal as relaxed in r²SCAN", "program": "dft"}, "notes": ["The remaining notes are on the crystal's structure and ground state.", "r²SCAN puts the magnetic metals Cr, Fe and Co too low in energy beside many of their compounds, so one that has been made can seem unstable, most of all where that element is among its competing phases."], "caution": "The crystal's structure or ground state is in some doubt; see the notes after the results.", "structure": {"cell": {"a": 5.581}, "sites": [["Fe", "8g", 0.258, 0.258, 0.258], ["Ga", "1a", 0, 0, 0], ["Ga", "3d", 0.5, 0, 0], ["Si", "1b", 0.5, 0.5, 0.5], ["Si", "3c", 0, 0.5, 0.5]], "relaxed_in": "r²SCAN", "starting_structure": "a calculated one from the Open Quantum Materials Database"}, "ground_state": {"method": "r²SCAN", "program": "dft", "energy_above_hull_meV_per_atom": 150, "magnetic_order": "ferromagnetic", "kind_of_order_is_decided_in_this_method": false}, "notes_on_the_results": {"notes": ["The calculation in r²SCAN gave no ordering temperature. In this calculation the moments die, so there is nothing to couple.", "The remaining notes are on the crystal's structure and ground state.", "The magnetic order is undecided, since the lowest states are too close to rank with confidence. DFT often gives a metal weak moments that the real one lacks, so this one's may not be real."]}, "run_times": {"this_calculation": ["r²SCAN single point (16 atoms, 5×5×5 k-mesh, spin-polarised, light settings): 13 s on 4 vCPUs (AMD EPYC)."]}}